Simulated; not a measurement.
{"formula": "BaYAgTe2S", "space_group": "Cmcm", "property": "lattice thermal conductivity", "of": {"temperature_K": 600}, "method": {"name": "the phonons' Boltzmann equation with three-phonon, four-phonon and isotope scattering, and wave-like tunnelling between branches, on forces from r²SCAN+rVV10", "program": "The DFT code, phono3py 4.13 and FourPhonon 1.3, with our own scripts for the force constants", "known_error": "In our test of r²SCAN near 300 K on 7 crystals with such strongly damped phonons, it was typically a factor of 1.4 from the measured value, and mostly too low."}, "notes": ["The crystal is taken as perfectly ordered, and any mixing of its elements on one kind of site, as in a solid solution, would usually lower the conductivity, and greatly if their masses differ widely.", "The conductivity is a mean over directions, for the perfect lattice as it is at 0 K, whether or not that survives to this temperature.", "The force constants were fitted to the forces in 118 randomly displaced supercells, with Born charges found by perturbation theory with r²SCAN.", "The strongest bonds set the cubic forces' share, which says little of a loosely held atom.", "The carriers' medians are weighted by the heat that each mode carries, and that of the free path needn't be the product of the other two. These medians follow whichever modes still carry the heat, so more scattering can raise them.", "Branches are counted from the lowest at each wavevector.", "The phonons' mesh has 750 wavevectors, and a listed mode's share of the heat is that of all its equivalent wavevectors together. The modes nearest Γ also stand for the longer waves that the mesh misses, so their shares, and those of the lowest frequencies, depend on the mesh.", "Tunnelling between branches is in the conductivity, and is left out of the shares of the heat and of the medians.", "Wavevectors q are in the reciprocal axes of the conventional cell.", "The values leave out spin–orbit coupling.", "The remaining notes are on the crystal's structure and ground state.", "r²SCAN+rVV10 puts Cu's and Ag's filled d levels too high, so such a compound's gap is typically 0.6 to 1.1 eV too narrow, and can close.", "With spin–orbit coupling a gap in r²SCAN+rVV10 is usually too narrow, so it needn't be nearer the real one than the gap without."], "caution": "Some of these results are doubtful; see the notes after them.", "values": {"conductivity_W_per_m_K": 0.98, "conductivity_by_axis_W_per_m_K": {"a": 1.2, "b": 0.78, "c": 0.94}, "isotopically_pure_conductivity_W_per_m_K": 0.98, "conductivity_in_100_nm_grains_W_per_m_K": 0.8, "conductivity_by_axis_within_one_100_nm_grain_W_per_m_K": {"a": 1.0, "b": 0.61, "c": 0.8}, "frequency_below_which_heat_is_carried_in_100_nm_grains_cm-1": {"50%": 39, "90%": 101}, "percent_of_heat_by_the_lowest_three_branches_in_100_nm_grains": 65, "lattice_thermal_diffusivity_mm2_per_s": 0.69, "isochoric_heat_capacity_MJ_per_m3_K": 1.42, "heat_carriers": {"median_free_path_nm": 15, "median_speed_km_per_s": 1.9, "median_lifetime_ps": 7.8, "percent_of_heat_capacity_that_carries_half_the_heat": 0.92}, "frequency_below_which_heat_is_carried_cm-1": {"50%": 34, "90%": 94}, "percent_of_heat_by_frequency_cm-1": {"0 to 20": 23, "20 to 40": 38, "40 to 60": 20, "60 to 80": 6, "80 to 100": 6, "100 to 120": 3, "120 to 140": 0, "over 140": 5}, "percent_of_heat_by_branch": {"1": 28, "2": 17, "3": 27, "4": 3, "5": 3, "6": 1, "7 to 36": 20}, "modes_that_carry_the_most_heat": [{"branch": 3, "at": "q = (1/15, 0, 0)", "equivalent_wavevectors": 2, "frequency_cm-1": 19, "speed_km_per_s": 3.6, "lifetime_ps": 42, "percent_of_heat": 3.7}, {"branch": 1, "at": "q = (1/15, 1/5, 0)", "equivalent_wavevectors": 4, "frequency_cm-1": 13, "speed_km_per_s": 1.9, "lifetime_ps": 85, "percent_of_heat": 3.5}, {"branch": 3, "at": "q = (0, 1/5, 0)", "equivalent_wavevectors": 2, "frequency_cm-1": 15, "speed_km_per_s": 3.4, "lifetime_ps": 53, "percent_of_heat": 3.4}, {"branch": 3, "at": "q = (1/15, 1/5, 1/5)", "equivalent_wavevectors": 8, "frequency_cm-1": 34, "speed_km_per_s": 3.4, "lifetime_ps": 8.6, "percent_of_heat": 2.2}, {"branch": 3, "at": "q = (1/15, 0, 1/5)", "equivalent_wavevectors": 4, "frequency_cm-1": 30, "speed_km_per_s": 3.5, "lifetime_ps": 13, "percent_of_heat": 2.0}, {"branch": 3, "at": "q = (0, 0, 1/5)", "equivalent_wavevectors": 2, "frequency_cm-1": 25, "speed_km_per_s": 3.7, "lifetime_ps": 15, "percent_of_heat": 1.8}, {"branch": 3, "at": "q = (0, 1/5, 1/5)", "equivalent_wavevectors": 4, "frequency_cm-1": 29, "speed_km_per_s": 3.5, "lifetime_ps": 10, "percent_of_heat": 1.8}, {"branch": 1, "at": "q = (1/15, 1/5, 1/5)", "equivalent_wavevectors": 8, "frequency_cm-1": 18, "speed_km_per_s": 2.0, "lifetime_ps": 20, "percent_of_heat": 1.7}], "heat_capacity_weighted_anharmonic_linewidth_percent_of_frequency": 6.2, "cubic_forces_at_classical_thermal_displacements_percent_of_harmonic": 29, "four_phonon_percent_of_heat_carrying_phonons_scattering": 15, "tunnelling_percent_of_conductivity": 15}, "structure": {"cell": {"a": 4.404, "b": 14.74, "c": 10.723}, "sites": [["Ag", "4c", 0, 0.4791, 0.25], ["Ba", "4c", 0, 0.7298, 0.25], ["Y", "4a", 0, 0, 0], ["Te", "8f", 0, 0.3577, 0.0528], ["S", "4c", 0, 0.0692, 0.25]], "relaxed_in": "r²SCAN+rVV10", "starting_structure": "a calculated one from the Open Quantum Materials Database"}, "ground_state": {"method": "r²SCAN+rVV10", "program": "dft", "energy_above_hull_meV_per_atom": 37, "magnetic_order": "none"}, "notes_on_the_results": {"notes": ["The conductivity would be 17% higher without four-phonon scattering, and 1% lower in the relaxation-time approximation.", "Our own correction for the longest sound waves, which phono3py's mesh samples poorly, gives 10% of the conductivity.", "The grains' walls are taken to scatter every phonon. The conductivity in grains includes 0.15 W/(m K) of tunnelling, which was calculated again with the walls' scattering added to the modes' widths. The values by axis within one grain include tunnelling.", "Tunnelling isn't calculated again for the mean values without four-phonon scattering and with one isotope of each element, but is held at 0.15 W/(m K).", "By the fitted force constants, the lowest optical mode at Γ is 52 cm⁻¹, moving the atoms mostly along a, with 69% of its kinetic energy on Ag and 23% on Ba; and the lowest mode of the waves that double the cell, at q = (0, 0, 1/2), is 31 cm⁻¹, moving the atoms mostly along a, with 42% of its kinetic energy on Te, 22% on Ba, 18% on Ag and 13% on Y. Under 40 cm⁻¹ the fit can be off by tens of cm⁻¹, and can hide a weak instability. A mode can be low because its atoms are heavy, so these shares needn't show which atom is held most loosely.", "At 600 K its phonons are strongly damped. Heat then also shifts their frequencies, which is left out, and can change the value by a third or more.", "A separate calculation of its harmonic spectrum, by frozen waves, found no imaginary mode at its own wavevectors."]}, "run_times": {"this_property": ["Drawing of randomly displaced supercells: 1 s on 4 vCPUs (AMD EPYC).", "r²SCAN+rVV10 single point, 122 runs: from 9 s (48 atoms, 6 k-points) to 54 s (60 atoms, 18 k-points) on 16 vCPUs (AMD EPYC), summing to 35 min.", "r²SCAN DFPT permittivity and Born charges with their ground state (12 atoms, 40 k-points, further k-points of its own for the field's response): 63 s on 16 vCPUs (AMD EPYC).", "phono3py and FourPhonon, phonon Boltzmann transport with three-phonon scattering and randomly sampled four-phonon processes, after a fit of force constants to given forces (12 atoms, 750 three-phonon q-points): 3.2 min on 16 vCPUs (Intel Xeon).", "Together these used 11 vCPU-hours."]}}